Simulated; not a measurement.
{"formula": "Rb3BrCl2", "space_group": "Immm", "property": "relaxed structure and formation energy", "method": {"name": "r²SCAN+rVV10", "program": "dft"}, "notes": ["A learned potential took the relaxation's first steps, and DFT finished it. No distortion of lower symmetry was looked for, except any that an order of spins or orbitals brings, so the crystal may be unstable against one.", "The hull is built from a list of measured and predicted phases of these elements, in the same method. Most of those were relaxed by a learned potential and then loosely by DFT, which in a few left the potential's cell as it was.", "A label such as Rb1 counts that element's sites, in the structure's order.", "The formation energy is relative to bcc Rb, solid Br₂ and Cl₂ molecules.", "Our list of phases has no other structure of this formula, so none was compared.", "The gap of a halide in r²SCAN+rVV10 is typically 25 to 35% too narrow, by our tests."], "structure": {"cell": {"a": 4.695, "b": 6.66, "c": 14.104}, "sites": [["Rb", "2a", 0, 0, 0], ["Rb", "4i", 0, 0, 0.3257], ["Br", "2d", 0.5, 0, 0.5], ["Cl", "4j", 0.5, 0, 0.165]], "relaxed_in": "r²SCAN+rVV10", "before_relaxation": {"source": "a calculated one from the Alexandria database", "space_group": "Immm", "cell": {"a": 4.779, "b": 6.814, "c": 14.488}, "sites": [["Rb", "2a", 0, 0, 0], ["Rb", "4i", 0, 0, 0.3233], ["Br", "2d", 0.5, 0, 0.5], ["Cl", "4j", 0.5, 0, 0.1651]]}}, "values": {"formation_energy_eV_per_atom": -2.174, "energy_above_hull_meV_per_atom": 9, "cohesive_energy_eV_per_atom": 3.27, "band_gap_eV": 5.13, "gap_is_direct": true, "least_direct_gap_eV": 5.13, "density_g_per_cm3": 3.07, "volume_Å3_per_atom": 36.75, "magnetic_order": "none", "dimensions_of_bonding": 3, "is_polar": false, "nearest_neighbours_Å": {"Rb–Cl": 3.26, "Rb–Br": 3.33}, "neighbours": {"Rb1": "4 Cl at 3.31 Å and 2 Br at 3.33 Å [RbCl₄Br₂ octahedron]", "Rb2": "4 Cl (2 at 3.26 and 2 at 3.33 Å) and 2 Br at 3.40 Å [RbCl₄Br₂ octahedron]", "Br": "6 Rb (2 at 3.33 and 4 at 3.40 Å)", "Cl": "6 Rb (2 at 3.26, 2 at 3.31 and 2 at 3.33 Å)"}, "lowest_mixture_of_other_formulas": [{"formula": "RbCl", "space_group": "Pm-3m", "share_of_atoms": 0.667, "formation_energy_eV_per_atom": -2.282, "structure_is_from": "the Materials Project"}, {"formula": "RbBr", "space_group": "Pm-3m", "share_of_atoms": 0.333, "formation_energy_eV_per_atom": -1.985, "structure_is_from": "the Materials Project"}], "energy_above_that_mixture_meV_per_atom": 9}, "notes_on_the_results": {"notes": ["The RbCl in the mixture lies 5 meV per atom below its usual form, which is in space group Fm-3m (COD 9009736).", "The RbBr in the mixture lies 3 meV per atom below its usual form, which is in space group Fm-3m (COD 9009737).", "The relaxed crystal is itself among the listed phases, one from Alexandria.", "No moments survive from a start with parallel spins.", "The band gap is direct, at Γ."], "on_the_method": {"known_error": "On compounds with a large volume per atom in our tests, it missed measured formation enthalpies by 0.06 eV per atom and volumes by 1.7% on average. Its competing phases and elements may have used any of our builds. Put on one zero, their energies agreed within 0.13 meV per atom in nine of ten, but about one magnetic run in fifty ended in another state."}}, "run_times": {"relaxation_and_ground_state": ["The learned potential PET-MAD, first guess at the structure, which DFT may not use (6 atoms): 10 s on 4 vCPUs (AMD EPYC).", "r²SCAN+rVV10 single point (6 atoms, 48 k-points, spin-polarised): 10 s on 4 vCPUs (AMD EPYC).", "r²SCAN+rVV10 relaxation (6 atoms, 48 k-points, 6 steps): 13 s on 4 vCPUs (AMD EPYC).", "r²SCAN+rVV10 relaxation (6 atoms, 200 k-points, 2 steps): 6 s on 16 vCPUs (AMD EPYC).", "r²SCAN+rVV10 single point with band energies, 2 runs (6 atoms, 48 k-points): 8 s (bands at 4 k-points) and 13 s (bands at 78 k-points) on 4 vCPUs (AMD EPYC).", "Together these used 5.2 vCPU-minutes."]}}